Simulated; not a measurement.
{"formula": "Y2Rh5Sb2", "space_group": "P4/mmm", "property": "optical response and colour of a metal", "method": {"name": "r²SCAN", "program": "dft", "known_error": "In our tests on 21 metals, its reflectance near 633 nm missed the measured one by 4 percentage points in the median, but by 19 to 28 in copper, TiN and AuAl₂, and in an earlier test by 38 in VN."}, "notes": ["The spectrum is that of independent particles, without local fields or spin–orbit coupling. The free electrons' damping isn't calculated, but taken as 0.1 eV. The transitions between bands are smeared by 0.1 eV, and their lifetimes, which would smooth peaks and dips, are left out.", "A reflectance is a flat surface's at normal incidence, and the colour is that of its mirror reflection in daylight. They and ε are means over polarisations. The film is free-standing and has that mean ε, and the sunlight is AM1.5G. The sphere is far smaller than the wavelength, and a value for a range is a mean over photon energy.", "The lowest plasmon is taken as the first energy at which ε₁ rises through zero with an ε₂ under 2, or under 5 if that zero is sharp. The strongest peak of energy loss can lie far higher. Over 8 eV ε₁ often grazes zero, so the plasmon can be many eV wide, and another zero could have counted. Its energy hasn't been tested against measurement."], "structure": {"cell": {"a": 4.337, "c": 9.104}, "sites": [["Y", "1a", 0, 0, 0], ["Y", "1b", 0, 0, 0.5], ["Rh", "1c", 0.5, 0.5, 0], ["Rh", "4i", 0, 0.5, 0.2096], ["Sb", "2h", 0.5, 0.5, 0.3457]], "relaxed_in": "r²SCAN", "starting_structure": "a guess, made by putting other elements into a known structure and scaling its cell"}, "values": {"unscreened_plasma_energy_of_free_electrons_eV": 3.25, "polarisation_of_plasmon_and_onset": "none, as they are those of the mean ε", "lowest_plasmon_eV": 12.8, "interband_onset_eV": null, "reflectance_percent": {"450 nm": 55, "550 nm": 57, "633 nm": 57, "650 nm": 56}, "permittivity_at_633_nm": {"ε1": -3.2, "ε2": 22}, "interband_ε2": {"0.5 eV": 56, "0.75 eV": 41, "1 eV": 48, "1.25 eV": 36, "1.5 eV": 34, "2 eV": 22, "3 eV": 10, "5 eV": 7.5}, "plasmonic_quality_−ε1/ε2_at_633_nm": 0.14, "colour_CIELAB": {"L*": 81, "a*": 0, "b*": 3, "C*": 3}, "sunlight_absorbed_by_an_opaque_piece_percent": 39, "daylight_through_a_10_nm_film_percent": 23, "width_of_hyperbolic_range_eV": 0.0, "absorption_of_a_small_sphere_in_water_um2_per_um3": {"400 to 700 nm": 18, "700 to 1350 nm": 4.3}, "mean_interband_ε2_from_800_to_2500_nm": 42}, "ground_state": {"method": "r²SCAN", "program": "dft", "energy_above_hull_meV_per_atom": 173, "magnetic_order": "none"}, "notes_on_the_results": {"notes": ["The free electrons' plasma energy is 3.25 eV (3.2 across c and 3.3 along c). The mean ε₁ first rises through zero at 0.68 eV, but with an ε₂ of 42 that is too damped to count as a plasmon. The lowest zero that is sharp, or has little loss, is the plasmon at 12.80 eV.", "The mean ε₂ of the transitions between bands is already over 1 at 0.3 eV, the lowest energy that is looked at, so no onset is given. A clear window, in which it stays under 1 just above the plasmon, is looked for only where the plasmon lies under 5 eV.", "At 633 nm, by axis, ε is 0.21 + 19i across c and −10 + 29i along c. Depending on the polarisation, it reflects 52% across c and 66% along c, a contrast of 14 points.", "The absorption of a small sphere of it in water has no strong, clear peak between 0.5 and 5 eV, but rises to 52 μm² per μm³ by 5 eV. The sphere's plasmon needs ε₁ near −3.5 and a small ε₂.", "From 4.68 eV to 6.07 eV, ε₁ is negative for one polarisation and positive for another, and that is the widest of several such stretches. But to count as hyperbolic it has to be larger in size than ε₂ in both, and no such range is 0.05 eV wide. Within that stretch it comes nearest at 5.20 eV, where ε is 1.5 + 8.0i across c and −1.6 + 8.2i along c."]}, "run_times": {"this_property": ["r²SCAN single point with independent-particle optics (9 atoms, 384 k-points, 192-point k-mesh for the optics, 155 bands, k·p interpolation between the k-points): 65 s on 4 vCPUs (AMD EPYC)."]}}